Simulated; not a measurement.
{"formula": "Mn3PS8", "space_group": "R-3m", "property": "magnetocrystalline anisotropy and orbital moments", "method": {"name": "r²SCAN with spin–orbit coupling, in the projected form, by second variation, without the spins' canting", "program": "dft", "known_error": "On insulators with first-row d³ or high-spin d⁵ ions in our tests, it missed the measured anisotropy by up to 0.35 meV per magnetic atom. On eight of those in the DFT code, second variation missed by up to 0.13 meV, which was half of that crystal's measured value, and gave the wrong sign for one with a tiny anisotropy. r²SCAN has no unique form for spins that can tilt. On 60 random magnets with small cells, in the DFT code but with older PAW data and coarser k-meshes, the spin–orbit part in its multicollinear form, which we trust less, differed from the projected form's by a median of 21%, and had the other sign for 6."}, "notes": ["The anisotropy is for 0 K, and includes the dipolar energy. We haven't tested the orbital moments against measurements.", "An element's sites are numbered as they come in the structure.", "The remaining notes are on the crystal's structure and ground state.", "Without a U, the gap in r²SCAN+rVV10 of a compound with moments on an open d shell can be several times too narrow.", "r²SCAN+rVV10 can choose the wrong magnetic order, or give one to a crystal that really has none."], "caution": "Some of these results are doubtful; see the notes after them.", "structure": {"cell": {"a": 6.658, "c": 17.195}, "sites": [["Mn", "9d", 0.5, 0, 0.5], ["P", "3b", 0, 0, 0.5], ["S", "6c", 0, 0, 0.2434], ["S", "18h", 0.1642, 0.8358, 0.5744]], "relaxed_in": "r²SCAN+rVV10", "starting_structure": "a calculated one from the Alexandria database"}, "values": {"anisotropy_constant_MJ_per_m3": -0.11, "anisotropy_energy_meV_per_magnetic_atom": -0.05, "easy_plane_at_right_angles_to": "c", "direction_is_clear_of_the_known_error": false, "orbital_moments_μB": {"spins along c": {"Mn": 0.007}, "spins along a": {"Mn": 0.004}}}, "ground_state": {"method": "r²SCAN+rVV10", "program": "dft", "energy_above_hull_meV_per_atom": 29, "magnetic_order": "antiferromagnetic"}, "notes_on_the_results": {"notes": ["In the calculated order, spins are parallel out to 5.77 Å, and opposed in all of the Mn–Mn pairs at 6.05 Å and in none at 6.66 Å. The real crystal's pattern can be another.", "Spin–orbit coupling is added to the collinear state by second variation. In r²SCAN the spin moments within atomic spheres are Mn ±2.78, P ±0.05, S1 ±0.06, S2 ±0.08 μB. Without spin–orbit coupling, and on a rough k-mesh, the gap is about 0.4 eV.", "The spins come out lying in the plane at right angles to c. Along c they cost 0.050 meV per magnetic atom more, so K = −0.109 MJ/m³. K is less than semilocal functionals usually miss by in an insulator, so which direction is easier isn't settled.", "In meV per magnetic atom, the energy along a less that along c is made of +0.014 from spin–orbit coupling in second variation and −0.063 from the dipolar fields between the atoms (without a sample's shape). Half the change in each element's spin–orbit energy is Mn +0.021, P −0.001, S −0.005. That splits what two elements cause together equally between them, and would add up to the first part if second order were exact.", "Orbital moments are means over a site's atoms, projected on orthogonalised (Löwdin) atomic orbitals, in second variation, and positive where parallel to the atom's spin.", "The dipolar part is summed over the spin density of the run without spin–orbit coupling. It leaves out each atom's field on itself, taking an atom to be all the points that lie nearest to it. With touching spheres as the atoms, it would be −0.062 meV per magnetic atom, in place of −0.063.", "In its projected form, r²SCAN sees the spin density only along the direction that is being tested, so a tilt of the spins away from that direction has no exchange field. Symmetry lets the spins cant when they lie along some of these directions. The projected form leaves out the energy of that canting, which can exceed the whole anisotropy, and reverse its sign. Second variation in the multicollinear form, which includes canting but can also give an ion a false anisotropy, above all one of spin ½, would make the whole energy along a less that along c −0.044 meV per magnetic atom, in place of −0.050.", "The finest k-mesh has 256 points, with a smearing of 0.05 eV. The directions are compared by their free energies at that smearing. The PAW data and the cutoff, of 528 eV, are the defaults of the DFT code."]}, "run_times": {"this_property": ["r²SCAN single point (24 atoms, 32 k-points, spin-polarised): 18 s on 4 vCPUs (Intel Xeon).", "NumPy and SciPy, dipolar sum over the spin density: 18 s on 4 vCPUs (Intel Xeon).", "r²SCAN single point with force-theorem magnetic anisotropy, continued from the converged state, 3 runs (24 atoms, 32 k-points, spin-polarised): from 83 s to 4.5 min (256-point k-mesh for the non-self-consistent bands) on 4 vCPUs (Intel Xeon), summing to 9.1 min.", "Together these used 39 vCPU-minutes."]}}